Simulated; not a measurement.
{"material": "amorphous Mg₀.₉Zr₀.₁O₁.₁ on GaN", "family": "amorphous insulators on GaN and silicon carbide", "design": {"channel": "GaN", "host": "Mg", "guest": "Zr", "share": 0.1, "nitrogen": 0}, "what": "one cell of amorphous Mg₀.₉Zr₀.₁O₁.₁", "formula": "Mg54Zr6O66", "method": "Quenched from the melt with the learned potential PET-MAD, which also gave the vibrations, and relaxed with its cell in r²SCAN (our DFT code). The gap with vibrations is from one snapshot, so its difference from the gap at rest is noisy. A gap is at Γ. It passes over one filled level for every 20 anions, and up to as many empty ones that are spread over fewer than ten atoms. The optical permittivity is from r²SCAN in VASP.", "check_against_measurements": {"summary": "Barriers for holes were compared with 18 photoemission values from three groups, mostly of simple oxides on GaN. A change of insulator within one group's values was 0.63 eV off, against 1.03 eV for predicting no change, but among the metal oxides alone it was hardly better than predicting no change. Barriers for electrons failed the same check (1.6 eV off, no better than no change), and oxynitrides, the interface's own dipole and the other properties are unchecked.", "properties": {"barrier for holes": {"bar": "missed, with an error in a change of 0.63 eV, where 0.5 was allowed and predicting no change gives 1.03", "least_change_taken_as_resolved": "0.65 eV"}}, "failed": {"barrier for electrons": "an error in a change of 1.63 eV, against a bar of 0.50 and 1.60 for predicting no change"}}, "caveats": ["The hybrid's gaps of these glasses can miss those of real films by about 2 eV either way. Silica's is 9.9 eV against a measured 8.9 (Afanas'ev and Stesmans, 2000), and MgO's barriers on GaN are 2.3 eV for holes and 0.1 for electrons, against a measured 1.2 and 2.8 (Supardan and colleagues, 2019)."], "caution": "Some of these results are doubtful; see the notes after them.", "quench_ps": 14.7, "partly_crystallised": false, "density_g_cm3": 3.273, "optical_permittivity_zz": 3.07, "gap_ev": {"r2scan": 3.763, "hse06": 4.718, "dielectric_dependent_pbe0": 6.155, "dielectric_dependent_pbe0_with_vibrations": 5.95}, "cations": {"Mg": {"anions_around": 4.63, "median_bond_angstrom": 2.029}, "Zr": {"anions_around": 6.0, "median_bond_angstrom": 2.121}}, "largest_force_left_ev_angstrom": 0.018, "structure_from_learned_potential": {"lattice_angstrom": [[11.387, 0.0, 0.0], [0.0, 11.387, 0.0], [0.0, 0.0, 11.387]], "sites_fractional": [["O", 0.424, 0.7231, 0.2925], ["Mg", 0.5424, 0.727, 0.9775], ["O", 0.4552, 0.1327, 0.9704], ["Mg", 0.0499, 0.9965, 0.0414], ["O", 0.2959, 0.2622, 0.4288], ["O", 0.3289, 0.5268, 0.4845], ["O", 0.5693, 0.5915, 0.8728], ["O", 0.8002, 0.0165, 0.3253], ["Mg", 0.396, 0.9031, 0.2738], ["Mg", 0.9863, 0.0024, 0.8118], ["O", 0.6853, 0.7272, 0.6989], ["O", 0.2033, 0.7289, 0.5448], ["O", 0.61, 0.6642, 0.1239], ["O", 0.7927, 0.8333, 0.5104], ["Mg", 0.8161, 0.1565, 0.0276], ["O", 0.944, 0.5653, 0.9997], ["Mg", 0.4064, 0.2577, 0.8624], ["O", 0.18, 0.3216, 0.6511], ["Mg", 0.017, 0.2808, 0.7197], ["Mg", 0.2966, 0.624, 0.6401], ["Mg", 0.7324, 0.3349, 0.2204], ["Mg", 0.4457, 0.7523, 0.471], ["Mg", 0.0765, 0.7553, 0.216], ["Mg", 0.1921, 0.4411, 0.7885], ["Mg", 0.0637, 0.0342, 0.5831], ["Mg", 0.3375, 0.0984, 0.0998], ["O", 0.0728, 0.9801, 0.4103], ["Mg", 0.889, 0.642, 0.357], ["Mg", 0.5633, 0.2373, 0.0409], ["Mg", 0.9541, 0.5247, 0.816], ["O", 0.9712, 0.1201, 0.9585], ["O", 0.0733, 0.8917, 0.9108], ["O", 0.8978, 0.1007, 0.5424], ["O", 0.587, 0.6515, 0.428], ["Mg", 0.1442, 0.3191, 0.4823], ["O", 0.5753, 0.4245, 0.3117], ["O", 0.5796, 0.8695, 0.8897], ["O", 0.6178, 0.9925, 0.6136], ["O", 0.0087, 0.3617, 0.878], ["Mg", 0.57, 0.8553, 0.7133], ["Mg", 0.1071, 0.5379, 0.0676], ["O", 0.2263, 0.8319, 0.2582], ["O", 0.3881, 0.5232, 0.1821], ["O", 0.3543, 0.9191, 0.0677], ["Mg", 0.355, 0.3755, 0.5995], ["Mg", 0.4924, 0.2627, 0.3046], ["Mg", 0.8402, 0.9048, 0.1994], ["Mg", 0.1684, 0.5956, 0.4135], ["O", 0.5761, 0.9176, 0.3026], ["Mg", 0.8257, 0.2537, 0.5226], ["O", 0.8325, 0.3136, 0.3612], ["O", 0.3622, 0.9024, 0.4569], ["O", 0.4752, 0.3864, 0.9768], ["Zr", 0.7944, 0.6224, 0.1098], ["O", 0.3705, 0.258, 0.1757], ["Zr", 0.3067, 0.6855, 0.1615], ["O", 0.233, 0.4786, 0.9595], ["O", 0.7953, 0.742, 0.2462], ["Mg", 0.7499, 0.6508, 0.834], ["Mg", 0.4533, 0.9731, 0.9295], ["O", 0.1386, 0.7177, 0.0462], ["Mg", 0.714, 0.6879, 0.5384], ["Mg", 0.5524, 0.5011, 0.1466], ["Mg", 0.3911, 0.5387, 0.9024], ["O", 0.335, 0.9354, 0.8141], ["O", 0.128, 0.3592, 0.1432], ["Zr", 0.2453, 0.8206, 0.9191], ["O", 0.7829, 0.4787, 0.8362], ["Mg", 0.2227, 0.2297, 0.2615], ["O", 0.4095, 0.2247, 0.6895], ["O", 0.8201, 0.9632, 0.7923], ["O", 0.3723, 0.6942, 0.9877], ["O", 0.0596, 0.4574, 0.4219], ["O", 0.8991, 0.3619, 0.6319], ["O", 0.1581, 0.1122, 0.1142], ["Mg", 0.5532, 0.16, 0.6141], ["O", 0.8003, 0.7521, 0.9822], ["O", 0.2235, 0.7305, 0.7743], ["O", 0.6213, 0.2078, 0.1969], ["Mg", 0.7375, 0.3854, 0.695], ["Mg", 0.0757, 0.7215, 0.6826], ["Zr", 0.9812, 0.3706, 0.2718], ["O", 0.2434, 0.0368, 0.5975], ["Mg", 0.9801, 0.7408, 0.9434], ["O", 0.0287, 0.7314, 0.3838], ["O", 0.3596, 0.4947, 0.7365], ["O", 0.8201, 0.5648, 0.4887], ["O", 0.0057, 0.9085, 0.1742], ["Mg", 0.7379, 0.9111, 0.9355], ["Mg", 0.8507, 0.3894, 0.9797], ["Mg", 0.1893, 0.8456, 0.4279], ["O", 0.0065, 0.877, 0.6354], ["Mg", 0.9415, 0.1008, 0.3752], ["Mg", 0.6655, 0.4851, 0.4506], ["Mg", 0.844, 0.8247, 0.6861], ["Mg", 0.9512, 0.8645, 0.466], ["O", 0.7107, 0.2706, 0.9504], ["O", 0.8945, 0.2915, 0.1237], ["O", 0.0657, 0.2252, 0.3481], ["Mg", 0.4415, 0.5423, 0.3542], ["Mg", 0.2364, 0.1608, 0.7219], ["Zr", 0.0943, 0.25, 0.9944], ["O", 0.1689, 0.5981, 0.2323], ["Mg", 0.3028, 0.8685, 0.655], ["O", 0.7045, 0.2255, 0.6427], ["O", 0.4425, 0.743, 0.6447], ["Mg", 0.5369, 0.5972, 0.6996], ["Mg", 0.321, 0.3942, 0.087], ["O", 0.9212, 0.6962, 0.7823], ["Mg", 0.7704, 0.0684, 0.6663], ["Mg", 0.6833, 0.9549, 0.4483], ["O", 0.3058, 0.0608, 0.2882], ["O", 0.9021, 0.529, 0.2292], ["Mg", 0.6091, 0.748, 0.2763], ["Mg", 0.147, 0.9897, 0.2502], ["O", 0.2342, 0.2374, 0.8909], ["O", 0.5108, 0.1523, 0.4449], ["Mg", 0.9633, 0.4984, 0.5604], ["Mg", 0.6347, 0.4346, 0.9207], ["Mg", 0.6616, 0.0471, 0.2236], ["O", 0.0764, 0.5423, 0.6912], ["O", 0.613, 0.4714, 0.6129], ["O", 0.0659, 0.122, 0.7296], ["Zr", 0.3479, 0.0884, 0.4606], ["O", 0.7107, 0.4605, 0.087], ["O", 0.7546, 0.0028, 0.0796]]}, "structure_after_r2scan": {"lattice_angstrom": [[11.109, -0.101, 0.294], [-0.101, 11.715, 0.127], [0.294, 0.127, 11.378]], "sites_fractional": [["O", 0.4242, 0.7138, 0.3008], ["Mg", 0.5561, 0.7296, 0.9835], ["O", 0.4611, 0.133, 0.9782], ["Mg", 0.0921, 0.0009, 0.0288], ["O", 0.2525, 0.2312, 0.4257], ["O", 0.3501, 0.4776, 0.5018], ["O", 0.5722, 0.5938, 0.8833], ["O", 0.8077, 0.0028, 0.3223], ["Mg", 0.4027, 0.8882, 0.2966], ["Mg", 0.9793, 0.0225, 0.8255], ["O", 0.678, 0.7286, 0.704], ["O", 0.2248, 0.6927, 0.5083], ["O", 0.6059, 0.6558, 0.1311], ["O", 0.7881, 0.819, 0.5004], ["Mg", 0.8141, 0.1611, 0.0347], ["O", 0.938, 0.5678, 0.9911], ["Mg", 0.4079, 0.2578, 0.8787], ["O", 0.1896, 0.3304, 0.6721], ["Mg", 0.0225, 0.2863, 0.7248], ["Mg", 0.2731, 0.6042, 0.6487], ["Mg", 0.7297, 0.3394, 0.2228], ["Mg", 0.4113, 0.7289, 0.4763], ["Mg", 0.0756, 0.7634, 0.199], ["Mg", 0.206, 0.4172, 0.8198], ["Mg", 0.065, 0.0334, 0.5805], ["Mg", 0.3321, 0.1131, 0.1039], ["O", 0.0921, 0.9876, 0.3995], ["Mg", 0.8732, 0.6598, 0.36], ["Mg", 0.5674, 0.2391, 0.0456], ["Mg", 0.9627, 0.5304, 0.8127], ["O", 0.9782, 0.1204, 0.969], ["O", 0.0694, 0.8992, 0.8949], ["O", 0.8962, 0.0846, 0.531], ["O", 0.591, 0.6305, 0.4247], ["Mg", 0.2079, 0.372, 0.5057], ["O", 0.5765, 0.4139, 0.3074], ["O", 0.5768, 0.8766, 0.9053], ["O", 0.6136, 0.9862, 0.6135], ["O", 0.0165, 0.3687, 0.8828], ["Mg", 0.55, 0.8536, 0.7252], ["Mg", 0.0987, 0.551, 0.0629], ["O", 0.2364, 0.8227, 0.2489], ["O", 0.3837, 0.5183, 0.1951], ["O", 0.2778, 0.9596, 0.0186], ["Mg", 0.4301, 0.3941, 0.6338], ["Mg", 0.4907, 0.2579, 0.304], ["Mg", 0.8474, 0.9073, 0.1851], ["Mg", 0.1388, 0.6087, 0.392], ["O", 0.5795, 0.907, 0.3073], ["Mg", 0.8422, 0.2459, 0.5161], ["O", 0.8096, 0.3472, 0.3756], ["O", 0.3465, 0.8916, 0.4652], ["O", 0.4769, 0.3864, 0.9878], ["Zr", 0.7936, 0.6226, 0.1086], ["O", 0.3637, 0.262, 0.186], ["Zr", 0.3136, 0.6762, 0.1681], ["O", 0.238, 0.4934, 0.9742], ["O", 0.7968, 0.7486, 0.2346], ["Mg", 0.7521, 0.6477, 0.829], ["Mg", 0.4439, 0.9813, 0.9253], ["O", 0.124, 0.7221, 0.0286], ["Mg", 0.7021, 0.6796, 0.5435], ["Mg", 0.5495, 0.4929, 0.1466], ["Mg", 0.3956, 0.5488, 0.9163], ["O", 0.3732, 0.9107, 0.7956], ["O", 0.1264, 0.369, 0.1563], ["Zr", 0.2396, 0.8217, 0.9072], ["O", 0.7866, 0.4787, 0.8256], ["Mg", 0.1955, 0.2362, 0.2662], ["O", 0.4219, 0.2339, 0.709], ["O", 0.8237, 0.9615, 0.7839], ["O", 0.3756, 0.7123, 0.9967], ["O", 0.0725, 0.4561, 0.4239], ["O", 0.9037, 0.352, 0.63], ["O", 0.1512, 0.1298, 0.1336], ["Mg", 0.5457, 0.1484, 0.6122], ["O", 0.7929, 0.7523, 0.9771], ["O", 0.2129, 0.7453, 0.7534], ["O", 0.6301, 0.2016, 0.1975], ["Mg", 0.7372, 0.3705, 0.6968], ["Mg", 0.0694, 0.7206, 0.6675], ["Zr", 0.978, 0.3862, 0.2865], ["O", 0.252, 0.0394, 0.6076], ["Mg", 0.9749, 0.7504, 0.9287], ["O", 0.0243, 0.7426, 0.3727], ["O", 0.368, 0.5044, 0.7545], ["O", 0.8251, 0.5682, 0.4986], ["O", 0.0192, 0.9162, 0.164], ["Mg", 0.7391, 0.9141, 0.9352], ["Mg", 0.8516, 0.395, 0.9767], ["Mg", 0.1748, 0.8343, 0.4312], ["O", 0.0191, 0.8652, 0.5993], ["Mg", 0.9506, 0.0886, 0.3621], ["Mg", 0.6832, 0.4686, 0.4488], ["Mg", 0.8442, 0.8253, 0.6763], ["Mg", 0.9419, 0.8783, 0.4462], ["O", 0.7165, 0.2744, 0.9472], ["O", 0.8974, 0.2993, 0.1201], ["O", 0.0237, 0.2335, 0.338], ["Mg", 0.4525, 0.5268, 0.364], ["Mg", 0.2409, 0.1745, 0.7115], ["Zr", 0.0783, 0.2576, 0.0199], ["O", 0.1551, 0.6043, 0.2203], ["Mg", 0.311, 0.8704, 0.6468], ["O", 0.7029, 0.2175, 0.6334], ["O", 0.4417, 0.731, 0.6404], ["Mg", 0.5319, 0.6011, 0.7099], ["Mg", 0.3116, 0.3962, 0.0991], ["O", 0.9215, 0.6988, 0.7734], ["Mg", 0.7664, 0.0637, 0.6602], ["Mg", 0.6805, 0.9404, 0.4506], ["O", 0.3325, 0.0398, 0.2695], ["O", 0.8945, 0.5412, 0.2347], ["Mg", 0.6104, 0.7397, 0.2822], ["Mg", 0.1668, 0.9797, 0.2372], ["O", 0.2327, 0.2575, 0.9138], ["O", 0.4918, 0.1541, 0.4481], ["Mg", 0.964, 0.4923, 0.5619], ["Mg", 0.637, 0.4381, 0.9215], ["Mg", 0.663, 0.0411, 0.2274], ["O", 0.0836, 0.5484, 0.6779], ["O", 0.6027, 0.4599, 0.6236], ["O", 0.0612, 0.1277, 0.7215], ["Zr", 0.3298, 0.0807, 0.4476], ["O", 0.7126, 0.461, 0.0832], ["O", 0.7549, 0.0043, 0.0772]]}, "notes_on_the_results": {"known_limit": "Against 12 measured cases on GaN and SiC, ten of this method's conduction edges were within about 0.8 eV, as often high as low. MgO's was about 3 eV too low, and that of an oxide of Al and Ti 1.5 eV too high. So a change in the barrier for electrons between insulators was no better than predicting none. "}, "run_times": ["r²SCAN and HSE06 on the channel's crystal in our DFT code (4 atoms): 11 s on 16 vCPUs (Intel Xeon).", "melt, quench and vibrations of the glass with PET-MAD, 6 runs (126 atoms): 2,578 to 4,205 s each on 4 vCPUs (AMD EPYC).", "r²SCAN relaxation of the glass in our DFT code, 6 runs (126 atoms): 123 to 286 s each on 16 vCPUs (AMD EPYC, Intel Xeon).", "levels of the glass in our DFT code, once with HSE06 and twice with dielectric-dependent PBE0, 6 runs (126 atoms): 261 to 493 s each on 16 vCPUs (AMD EPYC, Intel Xeon).", "melt and quench of the insulator on the channel with PET-MAD, 10 runs (309 atoms): 656 to 2,482 s each on 16 vCPUs (AMD EPYC, Intel Xeon).", "r²SCAN relaxation of the stack in our DFT code, 10 runs (399 atoms): 329 to 1,245 s each on 16 vCPUs (AMD EPYC, Intel Xeon)."]}